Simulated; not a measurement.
{"formula": "Na2PbNiF8", "space_group": "Cmmm", "property": "magnetic ordering temperature, exchange couplings and magnons", "method": {"name": "r²SCAN+U (U = 2.4 eV on Ni) fit to collinear orders' energies, with a classical Monte Carlo", "program": "The DFT code and UppASD 6.0.2", "known_error": "On oxides and fluorides with a U it was mostly too low, and came within a quarter of the measured ordering temperature for 7 of 9 in our first test but only 1 of 11 in a second, where it gave 0.1 to 2 times the measured one, and it was far too high for a ferromagnetic iodide."}, "notes": ["These values belong to the calculated collinear order, which may well not be the real one, and another order would have others.", "The couplings are from the energies of collinear orders, with the relaxed crystal held. 10 runs were made, in cells of up to 24 atoms. The k-meshes have 30 to 36 points.", "The Curie–Weiss temperature is much rougher than an ordering temperature, and can have the wrong sign where couplings compete.", "A coupling's neighbours are the number of such pairs that an atom of its first site has, on average.", "With the same couplings, quantum spins S would have mean-field and Curie–Weiss temperatures (S + 1)/S times as large as these classical ones.", "With a U the couplings and magnons may still be too strong. Classical spins order too low, which can hide that in the temperature.", "The values leave out spin–orbit coupling.", "The remaining notes are on the crystal's structure and ground state.", "In our tests on five chlorides and bromides, the gap in r²SCAN with a U was up to 1.5 eV too narrow. We have tested no fluoride, whose gap may be several eV too narrow.", "r²SCAN+U can choose the wrong magnetic order, or give one to a crystal that really has none."], "caution": "Some of these results are doubtful; see the notes after them.", "structure": {"cell": {"a": 6.957, "b": 7.292, "c": 6.584}, "sites": [["Na", "4k", 0, 0, 0.2708], ["Pb", "2b", 0.5, 0, 0], ["Ni", "2c", 0.5, 0, 0.5], ["F", "4g", 0.2046, 0, 0], ["F", "4h", 0.2278, 0, 0.5], ["F", "8n", 0, 0.3177, 0.2468]], "relaxed_in": "r²SCAN+U (U = 2.4 eV on Ni)", "starting_structure": "a calculated one from the Alexandria database"}, "values": {"neel_temperature_K": 0.53, "mean_field_temperature_K": 1.3, "curie_weiss_temperature_K": -1.3, "model_keeps_the_order": true, "magnon_bandwidth_meV": 0.35, "fastest_magnon_speed_km_per_s": 0.29, "mean_spins_with_what_they_induce_μB": {"Ni": 2.0}, "chief_couplings": [{"pair": "Ni–Ni", "distance_Å": 5.04, "neighbours": 4, "spins": "half opposed", "J_meV": 0.0}, {"pair": "Ni–Ni", "distance_Å": 6.58, "neighbours": 2, "spins": "opposed", "J_meV": -0.12}, {"pair": "Ni–Ni", "distance_Å": 6.96, "neighbours": 2, "spins": "opposed", "J_meV": -0.05}, {"pair": "Ni–Ni", "distance_Å": 8.29, "neighbours": 8, "spins": "half opposed", "J_meV": 0.0}]}, "ground_state": {"method": "r²SCAN+U", "program": "dft", "energy_above_hull_meV_per_atom": 68, "magnetic_order": "antiferromagnetic", "kind_of_order_is_decided_in_this_method": false}, "notes_on_the_results": {"notes": ["They are fitted to E = −Σ J e·e over pairs of unit vectors, so a positive J favours parallel spins. There are 4 couplings, out to 8.3 Å, which take in those of longer bonds. The fit has no separate term for one bond within that reach, at 7.29 Å, so its coupling is either missing or taken in by others. The fit misses the energies by 0.00 meV per spin, where those energies span 0.35 meV per spin.", "All of one atom's couplings add up to: Ni +0.34 meV. In such a sum each counts as positive where it favours this order. In the model, parallel spins lie 0.33 meV per spin above this order, with the structure held.", "In the model this order is stable against every small turn, so no spiral, canting or other order lies lower.", "In one direction its order has next to no stiffness, since its layers or chains are hardly coupled or since couplings cancel, and a lone layer or chain of such spins never quite orders. So the Monte Carlo's figure is only an estimate: the temperature at which the order spreads across the finite sample that was simulated, or across one of its layers. Whether and where the real crystal orders would depend on its anisotropy and on quantum fluctuations, which are left out.", "The magnons are from linear spin-wave theory without anisotropy. The long waves' speed in the slowest direction couldn't be settled.", "The remaining notes are on the crystal's structure and ground state.", "The crystal's relaxation began in space group P2/m with 12 atoms in the primitive cell, and ended within 0.03 Å of the higher symmetry of space group Cmmm.", "The magnetic order is undecided, since the lowest states are too close to rank with confidence."]}, "run_times": {"this_property": ["r²SCAN+U single point, 6 runs (24 atoms, 30 k-points, spin-polarised): 24 to 35 s each on 4 vCPUs (Intel Xeon), summing to 3.0 min.", "r²SCAN+U single point, 4 runs (24 atoms, 36 k-points, spin-polarised): 5 to 12 s each on 16 vCPUs, summing to 38 s.", "UppASD, classical Heisenberg Monte Carlo temperature scan with the model's ground state and spin waves (2 spins and 16 couplings per cell, supercells of some thousands of spins): 28 s on 16 vCPUs (AMD EPYC).", "Together these used 30 vCPU-minutes."]}}